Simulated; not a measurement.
{"formula": "Ba2AlSn2", "space_group": "Ibam", "property": "orbital make-up of the electronic states", "method": {"name": "r²SCAN, with Löwdin's projections of the states", "program": "our DFT code", "known_error": "In our tests on 61 crystals, our DFT code and VASP agreed within 0.05 eV on a centre and 1 point on a share nine times in ten, but another choice of orbitals often changes a share by 10 to 60% of itself, and typically moves a centre by 0.1 eV, or by 0.3 for an early metal's d and 0.7 for a metal's p."}, "notes": ["Our DFT code projects the states on free atoms' orbitals, made orthogonal by Löwdin's method, and our own script averages over energy, so counts and shares are approximate.", "A shell's centre is the mean energy of the middle 80% of its filled states, over all its element's atoms, and its marks are the means around their 10% and 90% points. Its count includes its share of the bonds, so a formally empty shell has one too.", "Energies are from the Fermi level, and states are counted down to −17 eV. A shell may have gaps between its marks, so its centre is a mean and needn't be a level. Weight in a distant band can pull a mark far out, and the centre too.", "Densities of states are of both spins, and are converged to about 5%, except beside narrow peaks and in dips. Those at the Fermi level are averaged over about 0.1 eV, so beside a steep edge they take in its tail.", "The rest of the states lies in shells that aren't named, such as most elements' outer s, or in no orbital, as between the atoms. Most metals' empty p shells aren't projected on, so their neighbours' counts and shares take in part of that weight.", "The empty d shell of Ba is projected on for the shares, and not for the counts.", "The d shell of Ba is wide enough to take in part of the neighbours' states, so its weight at the Fermi level can be too high.", "These states are calculated without spin–orbit coupling, which would split Ba 5p and Sn 5p."], "values": {"filled_shells": {"Ba 5p": {"electrons_per_atom": 6.0, "centre_eV": -13.91, "lower_mark_eV": -14.0, "upper_mark_eV": -13.8}, "Al 3p": {"electrons_per_atom": 2.2, "centre_eV": -3.41, "lower_mark_eV": -8.2, "upper_mark_eV": -1.1}, "Sn 5s": {"electrons_per_atom": 1.6, "centre_eV": -6.72, "lower_mark_eV": -8.3, "upper_mark_eV": -3.3}, "Sn 5p": {"electrons_per_atom": 3.6, "centre_eV": -1.43, "lower_mark_eV": -4.1, "upper_mark_eV": -0.3}}, "states_at_the_fermi_level_per_eV_per_atom": 0.51, "mean_states_per_eV_per_atom_in_ranges_from_the_fermi_level": {"−1.5 to 0 eV": 0.8, "−0.3 to 0 eV": 0.72, "0 to 0.3 eV": 0.45, "0 to 1.5 eV": 0.44}, "shares_at_the_fermi_level_percent": {"Sn 5p": 67, "Ba 5d": 25, "Al 3p": 2, "Sn 5s": 1, "the rest": 5}, "states_at_the_fermi_level_per_eV_per_atom_of_its_element": {"Ba 5d": 0.32, "Al 3p": 0.043, "Sn 5s": 0.012, "Sn 5p": 0.86}}, "structure": {"cell": {"a": 7.413, "b": 14.603, "c": 6.922}, "sites": [["Ba", "8j", 0.1981, 0.3609, 0], ["Al", "4a", 0, 0, 0.25], ["Sn", "8j", 0.2038, 0.1083, 0]], "relaxed_in": "r²SCAN", "starting_structure": "a calculated one from the Alexandria database"}, "ground_state": {"method": "r²SCAN", "program": "our DFT code", "energy_above_hull_meV_per_atom": 65, "magnetic_order": "none"}, "notes_on_the_results": {"notes": ["Within 1.5 eV of the Fermi level the density of states, per eV and atom and averaged over about 0.1 eV, is highest (1.30) at −1.10 eV. It stays above half of that from −1.48 to −0.88 eV. Within 1.5 eV of the Fermi level it is lowest (0.028) at +0.60 eV."]}, "run_times": {"this_property": ["Our DFT code, r²SCAN single point with density of states, 2 runs (10 atoms, 6×6×6 k-mesh, 11×11×11 k-mesh for the density of states): 41 to 45 s each on 16 vCPUs (AMD EPYC).", "Of these, the runs added for the analysis of the shells (methods run: r²SCAN) used 11 vCPU-minutes.", "Of these, the runs added for the analysis of the Fermi level (methods run: r²SCAN) used 12 vCPU-minutes.", "A calculation may also rest on runs that weren't added for it."]}}